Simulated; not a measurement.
{"formula": "NaNi2S3", "space_group": "P-3m1", "property": "refractive index and optical absorption", "method": {"name": "r²SCAN by independent particles, moved to HSE06's gap, without excitons, local fields, phonons or spin–orbit coupling", "program": "dft", "known_error": "In our tests on 54 crystals with direct gaps over 1.2 eV, it missed the refractive index measured below the gap by 3% on average, while Abbe numbers were about a quarter too high, and absorption near the edge was often only half the measured."}, "notes": ["The onsets share the error of HSE06's gap. In our tests on eight compounds of Cr, Fe, Co or Ni without moments, HSE06's gap was always wider than the measured one, by 0.5 to 2.3 eV, about as much as it lay above plain r²SCAN's."], "caution": "Some of these results are doubtful; see the notes after them.", "structure": {"cell": {"a": 6.59, "c": 5.814}, "sites": [["Na", "2d", "1/3", "2/3", 0.4125], ["Ni", "1a", 0, 0, 0], ["Ni", "3e", 0.5, 0, 0], ["S", "6i", 0.1714, 0.8286, 0.8067]], "relaxed_in": "r²SCAN", "starting_structure": "a calculated one from the Alexandria database"}, "values": {"refractive_index_at_long_wavelengths": 3.4, "electronic_permittivity": 11.6, "refractive_index_at_589_nm": 3.82, "refractive_index_at_589_nm_by_polarisation": {"across c": 4.03, "along c": 3.37}, "birefringence_at_long_wavelengths": 1.186, "birefringence_at_589_nm": 0.661, "abbe_number": null, "onset_of_direct_absorption_at_1_per_μm_eV": 1.21, "onset_above_band_gap_eV": 0.23, "onset_of_direct_absorption_at_10_per_μm_eV": 1.24, "direct_absorption_at_589_nm_per_μm": 14, "efficiency_of_an_ideal_solar_cell_0.5_μm_thick_by_direct_absorption_percent": 24.7}, "ground_state": {"method": "r²SCAN", "program": "dft", "energy_above_hull_meV_per_atom": 21, "magnetic_order": "none"}, "notes_on_the_results": {"notes": ["Every transition is moved up by 0.59 eV, which makes the least direct gap 1.21 eV, as in HSE06. The band gap in HSE06 is 0.97 eV, and without phonons nothing is absorbed between the two.", "The transition across r²SCAN's least direct gap, at M, is weak: its Kane energy 2|p|²/m is 0.32 eV, as a mean over polarisations (0.47 across c and 0.01 along c). The first transition at that point whose mean Kane energy is 1 eV or more lies 1.21 eV higher. But absorption is strong just above that gap, so the transition across the least direct gap doesn't describe the edge.", "Some polarisation reaches 1 per μm at 1.21 eV, and at 1.34 eV all of them do, a spread of 0.13 eV. By axis, it is first reached at 1.21 eV across c and 1.34 eV along c.", "Up to 8 eV, the mean ε₂, smoothed by 0.1 eV, has 5 peaks, of which the lowest in energy and the most prominent are 9.7 at 1.4 eV, 16 at 2.9 eV, 5.6 at 4.4 eV and 5.6 at 6.6 eV.", "Light of 589 nm lies above the direct gap, so the index there is the real part of a complex one, which we haven't tested and which can change fast with the wavelength. The mean index rises by 0.0525 from 656 to 486 nm, for an Abbe number of 54.5, which doesn't count, since the crystal absorbs at or near those wavelengths.", "Sunlight (AM1.5G) offers 49.7 mA/cm² above the band gap of 0.97 eV, of which a film 500 nm thick on a mirror, with no reflection at its front, absorbs 39.6 by direct transitions. With only the radiative loss of a perfect absorber with that gap, a film's efficiency would be 24.7%.", "The remaining notes are on the crystal's structure and ground state.", "At its size, the gap in r²SCAN is typically 20 to 40% too narrow, by our tests, and can be under half the real one."]}, "run_times": {"this_property": ["HSE06 single point with band energies (12 atoms, 80 k-points, bands at 7 k-points): 22 s on 16 vCPUs (AMD EPYC).", "HSE06 single point (12 atoms, 80 k-points): 46 s on 16 vCPUs (AMD EPYC).", "r²SCAN single point with independent-particle optics (12 atoms, 162 k-points, 127 bands, k·p interpolation between the k-points): 78 s on 4 vCPUs (Intel Xeon).", "r²SCAN single point with independent-particle optics (12 atoms, 162 k-points, 1 k-point for the optics, 37 empty bands): 38 s on 4 vCPUs (Intel Xeon).", "Together these used 26 vCPU-minutes."]}}